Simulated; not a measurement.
{"material": "amorphous Zn₆₆In₂₁Ga₁₃ oxide", "family": "amorphous oxide semiconductors", "design": {"base": "Zn", "second": "Ga", "second_percent": 13, "third": "In", "third_percent": 21, "fourth": null, "fourth_percent": 0}, "nominal_atomic_percent": {"Ga": 5.99, "In": 9.68, "O": 53.92, "Zn": 30.41}, "method": "The learned potential PET-MAD-S 1.6 cooled 6 melts of about 102 atoms (starting temperature 2600 to 3300 K) at 58 to 72 K/ps, with its pressure corrected to DFT's, to 45% of their starting temperature, and then to 300 K in a few ps. r²SCAN+rVV10 then relaxed each glass's atoms and volume at 0 K. Springs kept the hot anions from pairing. So fast a quench leaves more disorder than a real glass has, and the composition may really crystallise or unmix. VASP then calculated the cells in r²SCAN+rVV10 at one k-point, without spin. A cell counts as relaxed if no force is over 0.15 eV/Å. A learned potential proposes how the ions follow a strain or a field, and directions in which it slides are pinned. That can leave one cell's modulus a fifth too high. The moduli are Voigt's averages, an upper bound. Neighbours are counted within 1.32 times the cation's usual distance to its three nearest anions, and their means are over the cations. The mean bond length averages each kind of bond's median. The formation energy is from the elements' crystals and molecules, whose runs had their own cutoff and k-meshes, with no correction. The electrons' responses are plain r²SCAN's. ε∞ is from our DFT code, by perturbation theory on a 3×3×3 mesh, with the cells as VASP had relaxed them. The ions' part of κ is VASP's, with Born charges from a finite field at one k-point. The spectrum is VASP's, of independent electrons on a 3×3×3 mesh, with the empty bands raised by HSE06's shift. Tauc's line is fitted where α is 30,000 to 200,000 per cm, and no gap is given where it ends well below the cells' lowest transitions. The index is at 633 nm, from our DFT code's ε∞, with that spectrum's dispersion.", "check_against_measurements": {"summary": "Against measurements on dense films and bulk glasses of oxides and oxynitrides, this method's mean error, and its root-mean-square error in a change, were: density 1% low and 5% (45 cases); Young's modulus 18% low and 21% (29 cases); index 1% high and 3% (34 cases); dielectric constant κ 3% low and 37% (76 cases); Tauc gap 13% low and 23% (31 cases, and 1 with no value). Over amorphous materials of all sorts, they were 1% high and 2% for 50 bond lengths, and 1% high and 13% for 53 coordination numbers. No formation energy or thermal conductivity was compared. Those cases had ε∞ from VASP's finite field at one k-point, so the index and κ with our DFT code's ε∞ haven't been compared with measurements.", "properties": {"density": {"bar": "met", "least_change_taken_as_resolved": "12%"}, "Young's modulus": {"bar": "missed, with an error in a change of 21% (23% among films), against a bar of 11% and 64% for predicting no change", "least_change_taken_as_resolved": "26%"}, "refractive index": {"bar": "missed, with an error in a change of 4.1% among films, against a bar of 3.5% and 19% for predicting no change", "least_change_taken_as_resolved": "7%"}, "dielectric constant κ": {"bar": "missed, with an error in a change of 37% (45% among films), against a bar of 15% and 90% for predicting no change", "least_change_taken_as_resolved": "57%"}, "mean bond length": {"bar": "missed, with an error in a change of 2.7% among films, against a bar of 2% and 22% for predicting no change", "least_change_taken_as_resolved": "4%"}, "mean coordination number": {"bar": "missed, with an error in a change of 13% (15% among films), against a bar of 10% and 69% for predicting no change", "least_change_taken_as_resolved": "17%"}}}, "density_g_per_cm3": {"mean": 5.822, "standard_error": 0.036, "cells": 6}, "youngs_modulus_gpa": {"mean": 95.07, "standard_error": 2.367, "cells": 6}, "refractive_index": {"mean": 2.144, "standard_error": 0.016, "cells": 4}, "static_dielectric_constant": {"mean": 13.165, "standard_error": 0.693, "cells": 4}, "mean_coordination": {"mean": 4.447, "standard_error": 0.023, "cells": 6}, "mean_bond_length_angstrom": {"mean": 2.016, "standard_error": 0.003, "cells": 6}, "formation_energy_ev_per_atom": {"mean": -1.657, "standard_error": 0.004, "cells": 6}, "reuss_lower_bound_on_youngs_modulus_gpa": 89.495, "neighbours": {"Ga": {"O": {"number": 4.243, "median_distance_angstrom": 1.863}}, "In": {"O": {"number": 5.492, "median_distance_angstrom": 2.163}}, "O": {"Ga": {"number": 0.476, "median_distance_angstrom": 1.863}, "In": {"number": 0.982, "median_distance_angstrom": 2.163}, "Zn": {"number": 2.342, "median_distance_angstrom": 1.985}}, "Zn": {"O": {"number": 4.156, "median_distance_angstrom": 1.985}}}, "notes_on_the_results": {"remarks": ["HSE06's highest filled and lowest empty levels at Γ, which may be a defect's, lie 2.18, 2.08, 2.36, 2.39 eV apart in the cells. It puts the six levels on each side of the gap 1.23 eV further apart, on average, than r²SCAN does.", "No Tauc gap is given, since the fitted line ends below the cells' lowest transitions.", "The cells' own indices are 2.149, 2.185, 2.133, 2.108, and those cells' mean density is 5.823 g/cm³."]}, "run_times": ["r²SCAN response to a field in our DFT code, 4 runs (102 atoms): 28 to 29 s each on one H100."]}